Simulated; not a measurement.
{"formula": "Cs2SnI6", "space_group": "Fm-3m", "property": "relaxed structure and ground state", "method": {"name": "PBE", "program": "dft", "in_general": "The crystal is relaxed with density functional theory in a plane-wave PAW code, using PBE, a GGA functional, with spin. DFT starts from a learned potential's guess (PET-MAD or PET-OMat) where that lies near the starting structure, and from the starting structure too where the guess goes far. A few collinear magnetic orders are tried wherever a moment survives, and the relaxation keeps the starting symmetry unless such an order lowers it. All this is at 0 K, for perfectly ordered crystals, without zero-point energy, spin–orbit coupling, a Hubbard U or long-range dispersion forces.", "caveats": ["Spin–orbit coupling, which is left out, may narrow or close this gap. In our tests on 207 iodides, pooled over methods from PBE and r²SCAN to hybrids and G₀W₀, it took 0.2 eV off the gap in the median, and up to 0.5."]}, "structure": {"cell": {"a": 12.045}, "sites": [["Cs", "8c", 0.25, 0.25, 0.25], ["Sn", "4a", 0, 0, 0], ["I", "24e", 0.2416, 0, 0]], "relaxed_in": "PBE", "starting_structure": "a measured one from the Crystallography Open Database", "before_relaxation": {"space_group": "Fm-3m", "cell": {"a": 11.628}, "sites": [["Cs", "8c", 0.25, 0.25, 0.25], ["Sn", "4a", 0, 0, 0], ["I", "24e", 0.2454, 0, 0]]}}, "values": {"volume_Å3_per_atom": 48.54, "density_g_per_cm3": 4.36, "formation_energy_eV_per_atom": -0.926, "band_gap_eV": 0.26, "least_direct_gap_eV": 0.26, "magnetic_order": "none"}, "measured": ["Measured at an unlisted temperature: a = 11.628 Å (Stoumpos et al., Inorganic Chemistry, 2013; COD 4335642). The relaxed volume is 11.2% larger. In the measured cell, the relaxed fractional coordinates put every atom within 0.05 Å of its measured place."], "notes_on_the_results": {"notes": ["Relaxed Cs₂SnI₆: space group Fm-3m, 9 atoms in the primitive cell, 48.54 Å³ per atom, 4.36 g/cm³", "Neighbours: Cs has 12 I at 4.26 Å [CsI₁₂ cuboctahedron]. Sn has 6 I at 2.91 Å [SnI₆ octahedron]. I has 1 Sn at 2.91 Å and 4 Cs at 4.26 Å.", "Formation energy: −0.926 eV per atom, from bcc Cs (space group Im-3m), grey Sn (space group Fd-3m) and solid I₂ (space group Cmce).", "Magnetism: no moments survive from a start with parallel spins.", "Band gap (PBE): 0.26 eV, direct, at Γ. Spin–orbit coupling, which is left out, may narrow or close this gap. In our tests on 207 iodides, pooled over methods from PBE and r²SCAN to hybrids and G₀W₀, it took 0.2 eV off the gap in the median, and up to 0.5."]}, "run_times": {"this_calculation": ["PBE single point, 3 runs (9 atoms, 3×3×3 k-mesh): from 4 s (spin-polarised, light settings) to 7 s (spin-polarised) on 4 vCPUs, summing to 15 s.", "PBE relaxation, 2 runs (9 atoms): 10 s (5×5×5 k-mesh, 2 steps) and 14 s (4×4×4 k-mesh, 6 steps) on 4 vCPUs (Intel Xeon).", "PBE single point with band energies, 2 runs (9 atoms, 4×4×4 k-mesh): 5 s (bands at 2 k-points) and 8 s (bands at 32 k-points) on 4 vCPUs (AMD EPYC).", "Together these used 3.5 vCPU-minutes."]}}